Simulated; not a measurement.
{"formula": "Tb5O4(SeO3)2Cl3", "space_group": "C2/m", "property": "electronic permittivity and Born charges", "method": {"name": "HSE06 perturbation theory, with the ions held, on the structure from r²SCAN", "program": "our DFT code", "known_error": "In our tests of HSE06 on 19 crystals without moments, the electronic permittivity was typically 2% from the measured one, and at worst 35% too low, but no tested crystal had 4f in the core."}, "notes": ["The indices and the reflectance, at normal incidence, hold well below the gap and above the vibrations, and the polarisability is by Clausius and Mossotti's relation. A single permittivity is a mean over directions, and the single index and the reflectance follow from the mean electronic permittivity. The principal indices are listed lowest first, and the birefringence is their spread.", "Tensors have x along a and y in the plane of a and b, and a Born tensor is that of the atom at its site's listed position, with a row for each direction of the field. An element's sites are numbered in the structure's order.", "The structure's stability wasn't tested in HSE06.", "The remaining notes are on the crystal's structure and ground state.", "Tb is calculated as trivalent, with its 4f electrons held in the core, so their moment and levels are left out. Its PAW file is pslibrary's, regenerated with an added f projector that was set by agreement with VASP.", "Tb's filled 4f level can really lie above the anions' bands, and narrow the gap greatly.", "The gap in r²SCAN is usually too narrow, unless a real 4f level lies inside it."], "caution": "Some of these results are doubtful; see the notes after them.", "structure": {"cell": {"a": 12.186, "b": 5.455, "c": 9.811, "beta": 90.62}, "sites": [["Tb", "2a", 0, 0, 0], ["Tb", "4i", 0.2876, 0, 0.8961], ["Tb", "4i", 0.4012, 0, 0.235], ["Se", "4i", 0.0923, 0, 0.3159], ["Cl", "2d", 0, 0.5, 0.5], ["Cl", "4i", 0.1641, 0, 0.6497], ["O", "4i", 0.2257, 0, 0.2843], ["O", "8j", 0.0563, 0.2375, 0.2048], ["O", "8j", 0.1441, 0.2543, 0.9408]], "relaxed_in": "r²SCAN", "starting_structure": "a calculated one from the Materials Project"}, "values": {"electronic_permittivity": 3.5, "refractive_index": 1.87, "principal_refractive_indices": [1.806, 1.88, 1.923], "birefringence": 0.117, "reflectance_below_the_gap": 0.092, "electronic_polarisability_Å3_per_formula_unit": 35.4, "electronic_permittivity_tensor": [[3.62, 0, 0.17], [0, 3.53, 0], [0.17, 0, 3.35]], "born_charges_e": [{"site": "Tb1", "mean": 3.79, "tensor": [[4.54, 0, -0.25], [0, 3.24, 0], [-0.25, 0, 3.6]]}, {"site": "Tb2", "mean": 3.62, "tensor": [[3.75, 0, 0.38], [0, 3.97, 0], [0.33, 0, 3.12]]}, {"site": "Tb3", "mean": 4.05, "tensor": [[4.28, 0, 0.27], [0, 4.22, 0], [0.61, 0, 3.65]]}, {"site": "Se", "mean": 3.13, "tensor": [[3.7, 0, 0.25], [0, 3.08, 0], [0.09, 0, 2.61]]}, {"site": "Cl1", "mean": -1.42, "tensor": [[-0.99, 0, -0.45], [0, -1.13, 0], [-0.46, 0, -2.14]]}, {"site": "Cl2", "mean": -1.29, "tensor": [[-1.3, 0, -0.31], [0, -1.31, 0], [-0.23, 0, -1.28]]}, {"site": "O1", "mean": -1.92, "tensor": [[-3.71, 0, 0.82], [0, -1.11, 0], [0.01, 0, -0.94]]}, {"site": "O2", "mean": -1.95, "tensor": [[-1.78, 0.48, -0.34], [0.33, -2.31, 0.76], [-0.01, 0.3, -1.77]]}, {"site": "O3", "mean": -2.43, "tensor": [[-2.47, -0.19, -0.2], [-0.09, -2.64, 0.05], [-0.22, 0.08, -2.18]]}]}, "ground_state": {"method": "r²SCAN", "program": "our DFT code", "energy_above_hull_meV_per_atom": 1, "magnetic_order_without_4f_moments": "none"}, "notes_on_the_results": {"notes": ["The field's k-mesh was a little too coarse. So HSE06's response is corrected by two thirds of the change that r²SCAN shows from that mesh to a converged one, since HSE06's electronic permittivity changed by about that share in our tests. Uncorrected, the mean electronic permittivity is 3.48."]}, "run_times": {"this_property": ["Our DFT code, HSE06 single point (20 atoms, 9 k-points): 44 s on 16 vCPUs (AMD EPYC).", "Our DFT code, HSE06 DFPT permittivity and Born charges with their ground state (20 atoms, 9 k-points): 8.1 min on 16 vCPUs (AMD EPYC).", "Our DFT code, r²SCAN DFPT permittivity and Born charges with their ground state, 2 runs (20 atoms): 48 s (9 k-points) and 1.8 min (30 k-points) on 16 vCPUs (AMD EPYC).", "Together these used 3.0 vCPU-hours."]}}